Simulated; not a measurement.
{"step": "SiHCH2CHCH2* → CH2CHCH2* + SiH*", "face": "MnP-type RhSi(011)", "about": "Part of a network of reactions for the thermal atomic layer deposition of RhSi on itself. The slab was cut from the crystal at rev-vdW-DF2's lattice (a = 5.570, b = 3.107, c = 6.393 Å), and is 7.0 Å thick, with its lowest 50% of atoms held and Si outermost. In rev-vdW-DF2 it had the lowest surface energy of 38 endings of 9 low-index faces that aren't polar, each in its smallest cell, at chemical potentials midway between those of the film's equilibria with its two neighbouring solids. In rev-vdW-DF2's tests of this slab with Cl, CO and an adatom, a finer k-mesh than the energies' moved an energy of adsorption by up to 0.02 eV (1.2%), and more held layers by 0.05 eV (3.8%), where the percentages are of those energies' mean size. The film is taken to be this form of the crystal, though it may grow in another, or be amorphous.", "method": "Plane-wave PAW DFT in our DFT code. rev-vdW-DF2 made the structures and vibrations, from starts that learned potentials proposed, and r²SCAN+rVV10, optB88-vdW and RPBE are single points on those structures. optB88-vdW is close kin to rev-vdW-DF2, so their agreement shows little, and RPBE has no dispersion, so it binds large fragments too weakly. A star marks what is adsorbed. Each fragment is alone in its cell on a clean face, where a film that grows is crowded and rough. Energies are electronic, with no zero-point energy unless they say so. The slab is Rh48Si48, with its lowest 48 atoms held, in a cell of 1.58 nm² by 25 Å, with a dipole correction. Its k-mesh is 2×2 shifted for structures and 2×2 shifted for energies, which are extrapolated from a Gaussian smearing of 0.2 eV. Each energy had a search for lower electronic states. rev-vdW-DF2's also tested for a magnet, and the other methods have spin only where it found one. Wavenumbers are with the slab held still, so by the reduced mass the stretch of a bond to one of its atoms is too low, by up to about half where that atom is much the lighter. Reactants and products are each at their lowest found, and apart, from runs that aren't among those timed here. Atoms count as bonded within 1.22 times the sum of their covalent radii plus 0.1 Å, and hollows of different stacking aren't told apart.", "search": "The learned potential PET-MAD began 18 scans and 40 guesses with the bonds half made, and refined the lowest, which it also tried at 24 other places. Another learned potential climbed from 32 copies of the lowest tops. DFT tried 4 of the lowest paths, and a lower one may exist. Moves between sites and conformers are taken to be faster than the step. One calculator jumped between all these structures, which is the likely cause of any warning on its trajectory's energy.", "known_errors": ["Against 15 barriers of small molecules on Ru, Rh, Ir and NiAl, derived from measurements (three are those of functionals that match molecular beams, one of them RPBE), the mean absolute error was 0.41 eV (46% of the mean size) in rev-vdW-DF2, 0.50 (55%) in r²SCAN+rVV10, 0.35 (39%) in optB88-vdW and 0.16 (18%) in RPBE. On average rev-vdW-DF2 put the 7 from the gas 0.56 eV (77%) too low, the 5 splittings on the surface 0.29 eV (31%) too low and the 3 recombinations 0.28 eV (22%) too high. In rev-vdW-DF2, 29 differences between them of over 0.2 eV (0.87 on average) were 58% off, and 86% had the right sign. So rev-vdW-DF2 missed our pass mark (0.2 eV and 25%, with differences under 50% off and 85% right in sign). RPBE met it. Trends between faces are barely tested. No measured case had a halogen, a precursor or a large ligand, or was on Mo or a silicide.", "A random 162 steps were searched again on PET-MAD alone, about three times as hard and from another seed. In rev-vdW-DF2 its top was over 0.1 eV lower (about 14% of a typical barrier) in 24, and that much higher in 11. Only 10 of the lower ones were converged saddles that lead to the products, and those were at most 0.5 eV lower.", "As a test of the program alone, VASP made r²SCAN+rVV10 single points on the same structures for 1099 steps of smaller fragments without spin. Its barriers differed from our DFT code's by a mean 0.004 eV (0.6% of their mean size), and by at most 0.03."], "outcome": "The top is a saddle that was converged on DFT's forces, with a negative curvature along its mode. DFT relaxations from its two sides gave the structures before and after it. Those could stop at 0.05 eV/Å, so either may be a shelf and no true minimum.", "top_above_the_reactants_eV": {"rev-vdW-DF2": 0.45, "r²SCAN+rVV10": 0.49, "optB88-vdW": 0.46, "RPBE": 0.23, "range": "0.26 eV, 64% of their mean size (0.04 eV without RPBE)"}, "reaction_energy_eV": {"rev-vdW-DF2": 0.31, "r²SCAN+rVV10": 0.33, "optB88-vdW": 0.31, "RPBE": 0.07, "range": "0.26 eV, 102% of their mean size (0.02 eV without RPBE)", "signs": "agree"}, "rates": {"about": "By transition-state theory, at kT/h over the highest in free energy of the top and the two sides, with no tunnelling, diffusion or count of equivalent paths. Where two fragments meet, a constant is per site, and is to be multiplied by both coverages. The adsorbate's atoms vibrate harmonically on a rigid slab, with imaginary modes and those under 50 cm⁻¹ raised to that, which understates the entropy of what is loosely bound.", "°C": [200, 300, 400], "forward": {"rev-vdW-DF2_zero_point_change_to_the_top_eV": -0.03, "rev-vdW-DF2_prefactor_over_the_top_at_300_°C_per_s": "9.8e+13", "log10_rate_constant_per_s": {"rev-vdW-DF2": [9.4, 10.3, 10.9], "r²SCAN+rVV10": [9.0, 10.0, 10.7], "optB88-vdW": [9.3, 10.2, 10.9], "RPBE": [11.8, 12.2, 12.6], "range": [2.8, 2.2, 1.9], "range_without_RPBE": [0.4, 0.3, 0.2]}}, "backward": {"rev-vdW-DF2_zero_point_change_to_the_top_eV": 0.01, "rev-vdW-DF2_prefactor_over_the_top_at_300_°C_per_s": "7.0e+12", "log10_rate_constant_per_s": {"rev-vdW-DF2": [11.2, 11.5, 11.7], "r²SCAN+rVV10": [11.0, 11.3, 11.6], "optB88-vdW": [11.1, 11.4, 11.6], "RPBE": [11.0, 11.3, 11.5], "range": [0.2, 0.2, 0.2], "range_without_RPBE": [0.2, 0.2, 0.1]}}}, "in_rev-vdW-DF2": {"apart": {"SiHCH2CHCH2*": "C to 1 Si (×2); Si to 2 Rh", "CH2CHCH2*": "C to 1 Si (×2)", "SiH*": "Si to 4 Rh and 2 Si"}, "along_the_path": {"before": {"eV_against_the_top_on_the_structures_mesh": -0.06, "parting_C6–Si9_Å": 2.07, "bonded": "C to 1 Si; Si to 2 Rh and 1 Si"}, "top": {"eV_against_the_top_on_the_structures_mesh": 0.0, "parting_C6–Si9_Å": 2.56, "bonded": "C to 1 Si; Si to 3 Rh and 1 Si"}, "after": {"eV_against_the_top_on_the_structures_mesh": -0.09, "parting_C6–Si9_Å": 3.69, "bonded": "C to 1 Si; Si to 3 Rh and 2 Si"}}, "at_the_top": {"bonds_to_the_slab_Å": {"C1–Si(s)": [1.96], "Si9–Rh(s)": [2.35, 2.4, 2.89], "Si9–Si(s)": [2.61]}, "own_bonds_Å": {"C1–C4": 1.46, "C4–C6": 1.36, "Si9–H10": 1.51}, "bader_charge_e": 0.0, "bader_charges_e": {"C1": -0.56, "C4": -0.01, "C6": -0.15, "Si9": 1.15}, "work_function_eV": {"clean": 4.84, "with_it": 4.38}, "d_band_centre_of_the_bonded_atoms_when_clean_eV": -2.07, "largest_move_of_a_slab_atom_Å": 0.31, "wavenumbers_cm-1": "84i 71 99 131 157 209 286 311 397 433 479 597 723 761 880 942 978 1008 1035 1185 1272 1377 1422 1564 2003 2962 3024 3037 3045 3131", "structure_Å": "C1 0.00 0.00 2.20; H2 0.64 -0.89 2.30; H3 0.54 0.91 2.51; C4 -1.30 -0.15 2.85; H5 -1.75 -1.15 2.82; C6 -2.05 0.87 3.33; H7 -1.62 1.87 3.45; H8 -3.01 0.69 3.80; Si9 -2.95 1.55 1.03; H10 -3.86 2.23 2.01; Si(s) -0.31 0.17 0.28; Si(s) -3.36 2.09 -1.50; Rh(s) -2.72 -0.13 -0.60; Rh(s) -5.32 0.92 -0.50; Rh(s) -1.19 2.36 -0.39"}}, "run_times": ["a search for a fragment's poses with the learned potential PET-MAD (106 atoms): 572 s on 16 vCPUs (AMD EPYC).", "a search for a step's saddles with the learned potential PET-MAD (106 atoms): 1,412 s on 16 vCPUs (Intel Xeon).", "rev-vdW-DF2 search for a saddle and its ends in our DFT code, with the learned potential PET-MAD choosing the steps, 2 runs (106 atoms): 949 to 1,369 s each on 16 vCPUs (Intel Xeon).", "rev-vdW-DF2 relaxation of a slab in our DFT code (96 atoms): 34 s on 16 vCPUs (AMD EPYC).", "rev-vdW-DF2 single point on a slab in our DFT code, with a search for lower electronic states, 3 runs (96 to 106 atoms): 30 to 312 s each on 16 vCPUs (AMD EPYC).", "r²SCAN+rVV10 single point on a slab in our DFT code, with a search for lower electronic states, 2 runs (96 to 106 atoms): 138 to 182 s each on 16 vCPUs (AMD EPYC).", "optB88-vdW single point on a slab in our DFT code, with a search for lower electronic states, 2 runs (96 to 106 atoms): 26 to 71 s each on 16 vCPUs (AMD EPYC, Intel Xeon).", "RPBE single point on a slab in our DFT code, with a search for lower electronic states, 2 runs (96 to 106 atoms): 19 to 33 s each on 16 vCPUs (AMD EPYC).", "searches for saddles and their ends with a learned potential, and not DFT (106 atoms): 31 s on one shared H100.", "rev-vdW-DF2 force constants of an adsorbate by finite differences in our DFT code, 2 runs (106 atoms): 1,632 to 1,758 s each on 16 vCPUs (Intel Xeon)."]}